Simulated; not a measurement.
{"formula": "Pt9Cu2Ag", "space_group": "P4/mmm", "property": "plasma frequency and Fermi velocity", "method": {"name": "r²SCAN", "program": "The DFT code and BoltzTraP2 26.3.1", "known_error": "In our tests on 28 metals, its plasma frequencies missed the measured ones by 13% in the median and were mostly too high, most of all in the magnets Fe and FeSn, at 1.7 and 2.6 times the measured."}, "notes": ["The sums over the Fermi surface are at 300 K, without spin–orbit coupling. The plasma frequency is Drude's, unscreened. All electrons are taken to have one mean free path λ, which isn't calculated. Correlations that make electrons heavier are left out."], "caution": "Some of these results are doubtful; see the notes after them.", "values": {"plasma_frequency_eV": 5.8, "rms_fermi_velocity_1e5_m_per_s": 4.78, "resistivity_times_mean_free_path_1e-16_ohm_m2": 8.0, "lowest_plasma_frequency_eV": 5.66, "highest_plasma_frequency_eV": 5.86, "resistivity_times_mean_free_path_along_best_axis_1e-16_ohm_m2": 7.88, "resistivity_times_mean_free_path_along_worst_axis_1e-16_ohm_m2": 8.23}, "structure": {"cell": {"a": 3.902, "c": 11.678}, "sites": [["Pt", "1a", 0, 0, 0], ["Pt", "2e", 0, 0.5, 0.5], ["Pt", "2g", 0, 0, 0.3372], ["Pt", "4i", 0, 0.5, 0.1746], ["Cu", "2h", 0.5, 0.5, 0.3366], ["Ag", "1c", 0.5, 0.5, 0]], "relaxed_in": "r²SCAN", "starting_structure": "a calculated one from the Alexandria database"}, "ground_state": {"method": "r²SCAN", "program": "dft", "energy_above_hull_meV_per_atom": 23, "magnetic_order": "none"}, "notes_on_the_results": {"notes": ["The plasma frequency is 5.86 eV in the ab plane and 5.66 along c, with a root mean square of 5.80. On their own k-mesh, these sums have 0.83 states per eV and atom at the Fermi level.", "The resistivity times λ is 7.88 × 10⁻¹⁶ Ω m² in the ab plane and 8.23 along c, with a harmonic mean of 8.00.", "A check of the slopes at some points suggests that the interpolation makes the plasma frequency about 4% too low."]}, "run_times": {"this_property": ["r²SCAN single point with band energies (12 atoms, 256 k-points, bands at 56 k-points): 35 s on 4 vCPUs (Intel Xeon).", "r²SCAN single point with band energies, 37 runs (12 atoms, 256 k-points): from 9 s (bands at 126 k-points) to 64 s (bands at 612 k-points) on 16 vCPUs, summing to 17 min.", "BoltzTraP2, band interpolation and Boltzmann transport, 5 runs (12 atoms, 11 bands): from 4 s (56 irreducible k-points) to 25 s (1,836 irreducible k-points) on 4 vCPUs (AMD EPYC), summing to 51 s.", "BoltzTraP2, band interpolation and Boltzmann transport, 2 runs (12 atoms, 11 bands): 2.0 min (5,066 irreducible k-points) and 16 min (13,536 irreducible k-points) on 32 vCPUs (Intel Xeon).", "Together these used 14 vCPU-hours."]}}